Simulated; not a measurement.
{"formula": "Na2Ag2ThSe4", "space_group": "C2/m", "property": "refractive index and optical absorption", "method": {"name": "r²SCAN+rVV10 by independent particles, moved to HSE06's gap, without excitons, local fields, phonons or spin–orbit coupling", "program": "dft", "known_error": "In our tests on 54 crystals with direct gaps over 1.2 eV, it missed the refractive index measured below the gap by 3% on average, while Abbe numbers were about a quarter too high, and absorption near the edge was often only half the measured."}, "notes": ["The onsets share the error of HSE06's gap. In our tests on 80 compounds of Cu or Ag, HSE06 missed the measured gap by 0.35 eV on average, and was usually too narrow.", "The remaining notes are on the crystal's structure and ground state.", "r²SCAN+rVV10 puts Cu's and Ag's filled d levels too high, so such a compound's gap is typically 0.6 to 1.1 eV too narrow, and can close."], "caution": "Some of these results are doubtful; see the notes after them.", "values": {"refractive_index_at_long_wavelengths": 2.55, "electronic_permittivity": 6.49, "refractive_index_at_589_nm": 2.82, "refractive_index_at_589_nm_by_polarisation": {"nearly perpendicular to the ab plane": 2.71, "at 10° from a": 2.87, "along b": 2.87}, "birefringence_at_long_wavelengths": 0.092, "birefringence_at_589_nm": 0.165, "abbe_number": null, "onset_of_direct_absorption_at_1_per_μm_eV": 2.21, "onset_above_band_gap_eV": 0.35, "onset_of_direct_absorption_at_10_per_μm_eV": 3.04, "direct_absorption_at_589_nm_per_μm": 0.51, "efficiency_of_an_ideal_solar_cell_0.5_μm_thick_by_direct_absorption_percent": 17.5}, "structure": {"cell": {"a": 15.217, "b": 4.205, "c": 7.728, "beta": 115.9}, "sites": [["Na", "4i", 0.1407, 0, 0.5598], ["Ag", "4i", 0.3167, 0, 0.0123], ["Th", "2a", 0, 0, 0], ["Se", "4i", 0.2124, 0, 0.23], ["Se", "4i", 0.4982, 0, 0.7348]], "relaxed_in": "r²SCAN+rVV10", "starting_structure": "a calculated one from the Alexandria database"}, "ground_state": {"method": "r²SCAN+rVV10", "program": "dft", "energy_above_hull_meV_per_atom": 34, "magnetic_order": "none"}, "notes_on_the_results": {"notes": ["Every transition is moved up by 0.39 eV, which makes the least direct gap 1.85 eV, as in HSE06. That is also its band gap.", "The transition across r²SCAN+rVV10's least direct gap, at Γ, is weak: its Kane energy 2|p|²/m is 0.69 eV, as a mean over polarisations. The first transition at that point whose mean Kane energy is 1 eV or more lies 0.60 eV higher.", "Direct absorption that is under 1 per μm, but can still matter in a thick piece, begins at the least direct gap of 1.85 eV.", "Some polarisation reaches 1 per μm at 1.89 eV, and at 2.73 eV all of them do, a spread of 0.84 eV. The first polarisation lies along b and the last nearly perpendicular to the ab plane, 90° apart. In between, the strongest absorption falls back to 1.3 per μm, at 2.08 eV.", "Up to 9 eV, the mean ε₂, smoothed by 0.1 eV, has peaks of 9.8 at 4.2 eV and 7.6 at 6.9 eV.", "Light of 589 nm lies above the direct gap, so the index there is the real part of a complex one, which we haven't tested and which can change fast with the wavelength. The mean index rises by 0.2237 from 656 to 486 nm, for an Abbe number of 8.1, which doesn't count, since the crystal absorbs at or near those wavelengths.", "Sunlight (AM1.5G) offers 18.2 mA/cm² above the band gap of 1.85 eV, of which a film 500 nm thick on a mirror, with no reflection at its front, absorbs 12.3. With only the radiative loss of a perfect absorber with that gap, a film's efficiency would be 17.5%."]}, "run_times": {"this_property": ["HSE06 single point with band energies (9 atoms, 80 k-points, bands at 2 k-points): 52 s on 16 vCPUs (Intel Xeon).", "r²SCAN+rVV10 single point with independent-particle optics (9 atoms, 80 k-points, 120 bands, k·p interpolation between the k-points): 1.7 min on 4 vCPUs (Intel Xeon).", "r²SCAN+rVV10 single point with independent-particle optics (9 atoms, 80 k-points, 1 k-point for the optics, 26 empty bands): 44 s on 4 vCPUs (Intel Xeon).", "Together these used 24 vCPU-minutes."]}}